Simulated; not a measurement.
{"formula": "SrCa2Zn2Ga2", "space_group": "R-3m", "property": "relaxed structure and formation energy", "method": {"name": "r²SCAN", "program": "dft", "known_error": "On alloys and other crystals with few anions or none in our tests, it missed measured formation enthalpies by 0.05 eV per atom and volumes by 1.5% on average. Its competing phases and elements may have used any of our builds. Put on one zero, their energies agreed within 0.13 meV per atom in nine of ten, but about one magnetic run in fifty ended in another state."}, "notes": ["A learned potential took the relaxation's first steps, and DFT finished it. No distortion of lower symmetry was looked for, except any that an order of spins or orbitals brings, so the crystal may be unstable against one.", "The hull is built from a list of measured and predicted phases of these elements, in the same method. Most of those were relaxed by a learned potential and then loosely by DFT, which in a few left the potential's cell as it was.", "The states at the Fermi level are averaged over about 0.1 eV.", "The formation energy is relative to fcc Sr (ferromagnetic in r²SCAN, unlike the real metal; the moments lower that metal by about 8 meV per Sr atom), fcc Ca, hcp Zn and α-Ga.", "Our list of phases has no other structure of this formula, so none was compared."], "values": {"formation_energy_eV_per_atom": -0.417, "energy_above_hull_meV_per_atom": 20, "cohesive_energy_eV_per_atom": 2.5, "band_gap_eV": 0.0, "states_at_fermi_level_per_eV_per_atom": 0.37, "unenhanced_sommerfeld_coefficient_mJ_per_K2_per_mol_of_atoms": 0.87, "density_g_per_cm3": 4.06, "volume_Å3_per_atom": 25.57, "magnetic_order": "none", "dimensions_of_bonding": 3, "is_polar": false, "nearest_neighbours_Å": {"Zn–Ga": 2.62, "Ca–Ga": 3.01, "Sr–Zn": 3.43}, "neighbours": {"Sr": "6 Zn at 3.43 Å, 6 Ga at 3.49 Å and 2 Ca at 3.80 Å", "Ca": "3 Ga at 3.01 Å, 3 Zn at 3.05 Å, 3 Ca at 3.61 Å and 1 Sr at 3.80 Å", "Zn": "3 Ga at 2.62 Å, 3 Ca at 3.05 Å and 3 Sr at 3.43 Å", "Ga": "3 Zn at 2.62 Å, 3 Ca at 3.01 Å and 3 Sr at 3.49 Å"}, "lowest_mixture_of_other_formulas": [{"formula": "Ca2Zn3Ga", "space_group": "Cm", "share_of_atoms": 0.381, "formation_energy_eV_per_atom": -0.406, "structure_is_from": "the Materials Project"}, {"formula": "Sr8Ga7", "space_group": "P2_13", "share_of_atoms": 0.268, "formation_energy_eV_per_atom": -0.481, "structure_is_from": "the Materials Project"}, {"formula": "Ca8Ga7", "space_group": "P2_13", "share_of_atoms": 0.208, "formation_energy_eV_per_atom": -0.519, "structure_is_by_analogy": true}, {"formula": "CaZn2", "space_group": "Imma", "share_of_atoms": 0.143, "formation_energy_eV_per_atom": -0.318, "structure_is_from": "the Materials Project"}], "energy_above_that_mixture_meV_per_atom": 20}, "structure": {"cell": {"a": 4.529, "c": 30.223}, "sites": [["Sr", "3a", 0, 0, 0], ["Ca", "6c", 0, 0, 0.1256], ["Zn", "6c", 0, 0, 0.4068], ["Ga", "6c", 0, 0, 0.257]], "relaxed_in": "r²SCAN", "before_relaxation": {"source": "a calculated one from the Alexandria database", "space_group": "R-3m", "cell": {"a": 4.571, "c": 30.197}, "sites": [["Sr", "3a", 0, 0, 0], ["Ca", "6c", 0, 0, 0.1264], ["Zn", "6c", 0, 0, 0.4066], ["Ga", "6c", 0, 0, 0.2568]]}}, "notes_on_the_results": {"notes": ["No moments survive from a start with parallel spins."]}, "run_times": {"relaxation_and_ground_state": ["The learned potential PET-MAD, first guess at the structure, which DFT may not use (7 atoms): 12 s on 4 vCPUs (Intel Xeon).", "r²SCAN single point, 4 runs (7 atoms): from 7 s (242 k-points, light settings) to 15 s (50 k-points, spin-polarised) on 4 vCPUs (AMD EPYC), summing to 44 s.", "r²SCAN relaxation (7 atoms, 256 k-points, 4 steps): 12 s on 4 vCPUs (AMD EPYC).", "r²SCAN relaxation (7 atoms, 578 k-points, 4 steps): 6 s on 16 vCPUs (AMD EPYC).", "r²SCAN single point with band energies (7 atoms, 338 k-points, bands at 156 k-points): 10 s on 16 vCPUs (AMD EPYC).", "Together these used 8.8 vCPU-minutes."]}}